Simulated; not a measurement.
{"film": "amorphous MgAl₂O₄", "gas": "Ne", "method": "Plane-wave PAW DFT in VASP 6.6.1, at Γ, in fixed periodic cells with one neutral molecule or atom of the gas. The learned potential PET-MAD-S 1.6, with D3, proposed the sites and paths, and chose the optimiser's steps. Any structure here was then relaxed on r²SCAN+rVV10's own forces, with a cutoff of 400 eV and VASP's standard PAW datasets for most non-metals. Those settings also gave the vibrations, and leave multiple bonds such as N₂'s about 1% too long. Energies are single points at those structures, with more accurate datasets and a cutoff of 600 eV, in r²SCAN+rVV10, rev-vdW-DF2, PBE0-D3(BJ) and r²SCAN. The last lacks long-range dispersion, and any of them may prefer another site or path than the first's. Spin is assumed to be absent. Energies have no zero-point or thermal term, unless they say so.", "cells": "The film is modelled by 6 periodic cells, with no surface, which were chosen from 8 for a low energy and a wide gap. First the learned potential PET-MAD-S 1.6 quenched them from the melt at a median of about 60 K/ps, with springs to keep hot anions from pairing. r²SCAN, in an earlier build of our DFT code, then aged each by keeping whichever of over 100 local disturbances lowered it, and r²SCAN+rVV10 relaxed it to zero stress. This case tried 5 of them, with their atoms relaxed again in VASP.", "check_against_measurements": "This case has no verdict of its own. r²SCAN+rVV10's medians, with zero-point energy, were compared with measurements by marks that were set beforehand. For He, Ne, H₂, O₂, Ar and N₂ in plain, melt-quenched amorphous SiO₂ they're 0.07 eV from silica glass's heats of solution on average, and five bind too strongly. That passes the mark of 0.1 eV, but is 64% of their mean size, so it shows little more than that they're small. SiO₂ of ordinary density that was built by bond switching does the same.", "known_errors": "These are in r²SCAN+rVV10, with percentages of the values' mean size. A case's cells scatter by 0.12 eV (33%) on average, as a standard deviation, so a median of five is itself rough. In cells of 22 films, nearly all of light elements, eight k-points, relaxing at the final settings, or single points in a second code (our DFT code) each moved the value by at most 0.006 eV (under 2%) on average, as did eight copies of the cell with one molecule, in the learned potential. A harder search from another seed found a site more than 0.05 eV lower in 1 of 30 cells, by 0.38 eV (57% of that one).", "film_alone": {"atoms_in_a_cell": {"Al": 30, "Mg": 15, "O": 60}, "density_g_per_cm3": 3.1, "median_gap_at_Γ_eV": {"r²SCAN+rVV10": 3.99, "rev-vdW-DF2": 3.42, "PBE0-D3(BJ)": 5.84, "r²SCAN": 4.06}}, "definitions": "A cell's energy of solution is that of moving one molecule or atom from the vacuum to the lowest site found in that cell, and is negative where it binds. The gas has to stay whole, with no new covalent bond, though it may bind to a metal's ion, and H₂O, NH₃, HF and H₂ to any cation. The potential relaxed it from dozens of starts in each cell, and r²SCAN+rVV10 from the lowest few of those. A real film also has rare sites that cells so small lack, which could hold the first of a gas more tightly. The gas's vibrations are harmonic, with the film held. One whose force constant is negative or under 0.05 eV/Å² is listed as soft, and is raised to that wherever it's used. The film's strain energy is that of its atoms as they stand, with the gas taken away, minus the relaxed film's. Two of the film's atoms count as bonded up to 0.33 Å beyond their covalent radii's sum, but not a metal to a metal, Si or Ge, nor two cations that only share an edge. A bond is listed as broken or made only if their distance also changes by more than 0.5 Å.", "cells_with_a_value": 5, "median_energy_of_solution_eV": {"r²SCAN+rVV10": 0.27, "rev-vdW-DF2": 0.45, "PBE0-D3(BJ)": 0.43, "r²SCAN": 0.4}, "methods_with_dispersion_agree": {"on_the_sign": true, "spread_eV": 0.18, "as_a_percent_of_r²SCAN+rVV10's": 67}, "r²SCAN+rVV10's_median_with_the_gas's_zero-point_energy_eV": 0.3, "by_cell": {"cell 1": {"energy_above_the_free_gas_eV": {"r²SCAN+rVV10": 0.37, "rev-vdW-DF2": 0.59, "PBE0-D3(BJ)": 0.54, "r²SCAN": 0.52}, "r²SCAN+rVV10": {"zero-point_energy_above_the_free_gas's_eV": 0.04, "gas's_wavenumbers_per_cm": [140, 190, 240], "nearest_contacts_Å": "Ne···Al 2.51, Ne···O 2.60, Ne···O 2.60, Ne···Al 2.60, Ne···O 2.65, Ne···O 2.67", "gas's_Bader_charge": -0.06, "from_its_centre_to_the_untouched_film's_nearest_atom_Å": 2.46, "film's_largest_move_Å": "O 0.09", "film's_strain_energy_eV": 0.05, "film's_bonds_changed": "none", "film's_atoms_within_4_Å_of_that_centre": "Al -2.41 0.71 -0.01; O -1.71 0.56 -1.87; O 1.60 -1.84 -0.91; Al 2.34 -1.02 0.51; O 1.40 -1.10 1.96; O -1.75 0.71 1.89; O 0.85 1.83 1.89; O 1.18 2.27 -1.17; Al 1.84 2.10 0.40; Al -1.00 -0.91 -2.56; O -1.16 -2.25 -1.43; O -2.67 -1.07 0.45; O 2.83 0.67 0.24; O -1.72 2.39 0.12; Mg 0.07 0.11 2.98; Al 0.18 -2.94 -0.56; Mg -0.38 2.01 -2.19; Al -0.97 2.47 1.80; O 0.66 -0.60 -3.10; O -0.52 -3.15 1.05; Al -2.57 -0.93 2.33; O -0.99 -1.59 3.10; Al 2.38 -1.18 -2.63; Al 0.56 -2.69 2.58; Al -2.84 -2.57 -0.55"}}, "cell 2": {"energy_above_the_free_gas_eV": {"r²SCAN+rVV10": -0.03, "rev-vdW-DF2": 0.11, "PBE0-D3(BJ)": 0.11, "r²SCAN": 0.1}, "r²SCAN+rVV10": {"zero-point_energy_above_the_free_gas's_eV": 0.02, "gas's_wavenumbers_per_cm": [100, 120, 170], "nearest_contacts_Å": "Ne···O 2.70, Ne···O 2.76, Ne···O 2.82, Ne···O 2.82, Ne···O 2.87, Ne···O 3.00", "gas's_Bader_charge": -0.04, "from_its_centre_to_the_untouched_film's_nearest_atom_Å": 2.65, "film's_largest_move_Å": "O 0.05", "film's_strain_energy_eV": 0.01, "film's_bonds_changed": "none", "film's_atoms_within_4_Å_of_that_centre": "O 0.11 1.24 2.40; O -1.01 0.62 -2.49; O 0.24 -2.05 -1.92; O 1.71 2.25 -0.03; O 0.96 -2.51 1.01; O -2.63 1.42 -0.13; Mg -2.96 -0.50 0.14; Al -1.07 -1.13 -2.63; O -2.24 -0.92 1.92; O 2.82 -1.22 -0.64; Mg 2.00 1.62 1.81; Al -1.16 0.13 2.93; O 1.68 0.78 -2.59; O -2.43 -1.51 -1.46; Al 2.50 -1.72 1.10; Al 0.60 -3.12 -0.60; Al -2.33 1.55 -1.84; Mg 1.96 -1.20 -2.44; Al 2.50 1.89 -1.58; O 3.26 0.00 1.45; Al 0.35 1.02 -3.71; O -0.21 -1.22 3.70; Al -0.47 2.98 2.61"}}, "cell 3": {"energy_above_the_free_gas_eV": {"r²SCAN+rVV10": 0.47, "rev-vdW-DF2": 0.66, "PBE0-D3(BJ)": 0.65, "r²SCAN": 0.62}, "r²SCAN+rVV10": {"zero-point_energy_above_the_free_gas's_eV": 0.04, "gas's_wavenumbers_per_cm": [130, 210, 260], "nearest_contacts_Å": "Ne···O 2.49, Ne···O 2.51, Ne···O 2.59, Ne···Al 2.64, Ne···Mg 2.65, Ne···O 2.66", "gas's_Bader_charge": -0.06, "from_its_centre_to_the_untouched_film's_nearest_atom_Å": 2.33, "film's_largest_move_Å": "O 0.19", "film's_strain_energy_eV": 0.09, "film's_bonds_changed": "none", "film's_atoms_within_4_Å_of_that_centre": "O -1.51 -0.71 -1.85; O 1.35 -1.56 -1.43; O -0.57 -0.50 2.48; Al -2.42 0.50 -0.92; Mg 2.52 -0.82 0.12; O -0.50 2.13 1.51; O 2.20 0.70 1.35; Al 1.21 -0.28 2.42; O 1.00 2.33 -1.04; Al -1.57 0.94 2.16; O -2.72 0.46 0.87; Mg 1.38 2.39 0.91; O -1.68 2.13 -1.12; Al 0.04 -0.94 -2.79; O 1.71 -1.82 1.69; O 0.57 0.86 -2.91; Al -1.35 3.11 0.33; Al -0.40 2.36 -2.42; Al 0.61 -3.15 -1.34; O -0.65 -3.48 -0.14; O 3.16 0.32 -1.63; Al 2.21 1.72 -2.31; Al -1.59 -1.97 2.83; Al -2.42 -3.18 0.11"}}, "cell 4": {"energy_above_the_free_gas_eV": {"r²SCAN+rVV10": 0.27, "rev-vdW-DF2": 0.45, "PBE0-D3(BJ)": 0.43, "r²SCAN": 0.4}, "r²SCAN+rVV10": {"zero-point_energy_above_the_free_gas's_eV": 0.03, "gas's_wavenumbers_per_cm": [90, 180, 250], "nearest_contacts_Å": "Ne···O 2.58, Ne···O 2.59, Ne···Mg 2.60, Ne···O 2.61, Ne···O 2.67, Ne···O 2.70", "gas's_Bader_charge": -0.06, "from_its_centre_to_the_untouched_film's_nearest_atom_Å": 2.46, "film's_largest_move_Å": "O 0.15", "film's_strain_energy_eV": 0.05, "film's_bonds_changed": "none", "film's_atoms_within_4_Å_of_that_centre": "O -0.89 2.40 0.31; O -0.91 0.79 2.30; Mg -2.03 -1.59 -0.40; O 1.55 -1.50 -1.46; O 2.28 1.39 -0.11; O -0.42 -2.64 0.43; Al -2.23 1.30 0.97; Al 1.27 -2.48 -0.02; Al 2.74 -0.33 -0.74; O -2.82 0.23 -0.38; Al -0.25 2.62 -1.27; O 2.46 -1.44 0.84; O 0.72 1.70 -2.47; O -1.47 -1.51 -2.25; Al -1.14 -0.79 2.97; Mg 0.35 -1.28 -3.01; O -2.21 -1.70 1.87; Al 2.29 2.24 -1.76; Mg -2.81 1.08 -2.18; O 3.16 0.68 -2.23; O -1.68 2.74 -2.26"}}, "cell 5": {"energy_above_the_free_gas_eV": {"r²SCAN+rVV10": 0.02, "rev-vdW-DF2": 0.19, "PBE0-D3(BJ)": 0.17, "r²SCAN": 0.15}, "r²SCAN+rVV10": {"zero-point_energy_above_the_free_gas's_eV": 0.03, "gas's_wavenumbers_per_cm": [110, 120, 200], "nearest_contacts_Å": "Ne···Mg 2.50, Ne···O 2.61, Ne···O 2.69, Ne···O 2.71, Ne···O 2.82, Ne···O 2.88", "gas's_Bader_charge": -0.04, "from_its_centre_to_the_untouched_film's_nearest_atom_Å": 2.49, "film's_largest_move_Å": "O 0.04", "film's_strain_energy_eV": 0.01, "film's_bonds_changed": "none", "film's_atoms_within_4_Å_of_that_centre": "Mg 1.43 -0.86 -1.86; O -0.54 -1.82 -1.78; O 0.99 1.37 2.08; O 0.65 2.62 -0.29; O 1.21 -1.39 2.14; O -1.69 -0.17 2.33; O -2.86 -0.41 -0.21; O 1.94 -2.16 -0.49; O -1.73 2.17 1.11; Al -1.13 2.81 -0.40; Al -2.79 0.72 1.14; Al -2.30 -1.73 -1.20; O 2.52 0.82 -1.67; Al 2.12 0.11 2.32; Al 1.47 -2.79 1.04; Mg -0.59 1.19 3.18; Al 2.20 2.46 -1.18; Al 1.74 2.76 1.37; O -2.29 2.30 -1.72; Al 0.17 -1.70 3.54; O 0.00 -3.69 1.41; O -1.36 0.13 -3.72; O 3.65 0.51 1.51; O -2.33 -3.22 -0.21"}}}, "run_times": ["r²SCAN+rVV10 relaxation and vibrations of the free gas, in VASP (1 atoms): 50 s on 16 vCPUs (AMD EPYC).", "single points in r²SCAN+rVV10, then rev-vdW-DF2, then r²SCAN, then PBE0-D3(BJ), in VASP, 16 runs (1 to 106 atoms): 209 to 1,482 s each on 16 vCPUs (AMD EPYC, Intel Xeon).", "r²SCAN+rVV10 relaxation of the film alone, in VASP, 10 runs (105 atoms): 123 to 341 s each on 16 vCPUs (AMD EPYC, Intel Xeon).", "the search for sites and paths with the learned potential PET-MAD-S 1.6, 5 runs (106 atoms): 2,249 to 4,493 s each on 16 vCPUs (Intel Xeon).", "r²SCAN+rVV10 relaxation of the gas at a site, in VASP, 12 runs (106 atoms): 137 to 280 s each on 16 vCPUs (AMD EPYC, Intel Xeon).", "r²SCAN+rVV10 search for the saddle at a top, in VASP, 22 runs (106 atoms): 267 to 820 s each on 16 vCPUs (AMD EPYC, Intel Xeon).", "r²SCAN+rVV10 relaxations from both sides of the highest top, in VASP, 5 runs (106 atoms): 935 to 1,218 s each on 16 vCPUs (AMD EPYC, Intel Xeon).", "single points in r²SCAN+rVV10, in VASP, 10 runs (105 atoms): 146 to 286 s each on 16 vCPUs (AMD EPYC, Intel Xeon).", "r²SCAN+rVV10 vibrations of the gas in the held film, in VASP, 10 runs (106 atoms): 270 to 547 s each on 16 vCPUs (AMD EPYC, Intel Xeon)."]}